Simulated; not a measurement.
{"formula": "BaNi2(PO4)2", "space_group": "R-3", "property": "orbital make-up of the electronic states", "method": {"name": "r²SCAN+U (U = 2.4 eV on Ni), with Löwdin's projections of the states", "program": "our DFT code", "known_error": "In our tests on eleven compounds of Cr to Ni, VASP's U, which acts on other orbitals than our DFT code's, gave the d states 1 to 9 points more of the valence edge, in one made the lowest empty state another band's, and moved the d states' centre up by up to 0.4 eV and the anion's p down by up to 0.6 in the five where those were compared, while another choice of orbitals often changes a share by 10 to 60% of itself."}, "notes": ["Our DFT code projects the states on free atoms' orbitals, made orthogonal by Löwdin's method, and our own script averages over energy, so counts and shares are approximate.", "A shell's centre is the mean energy of the middle 80% of its filled states, over all its element's atoms, and its marks are the means around their 10% and 90% points. Its count includes its share of the bonds, so a formally empty shell has one too.", "What a shell has below the lowest energy that is counted, as in the 2s bands of N, O and F, is left out, so its count can be short.", "Energies are from the valence-band top, and states are counted down to −12 eV, or −17 for Ba 5p. A shell may have gaps between its marks, so its centre is a mean and needn't be a level. Weight in a distant band can pull a mark far out, and the centre too.", "The U lowers the filled states of the shell that it acts on and raises the empty ones, so these figures depend on its size.", "The shares of the highest filled and the lowest empty state are means over any states that are degenerate with them. Those within 0.3 eV can differ, since a flatter band nearby can outweigh that state.", "The rest of the states lies in shells that aren't named, such as most elements' outer s, or in no orbital, as between the atoms. Most metals' empty p shells aren't projected on, so their neighbours' counts and shares take in part of that weight.", "The empty d shell of Ba is projected on for the shares, and not for the counts.", "The d shell of Ba is wide enough to take in part of the neighbours' states, so its weight in the filled states can be too high.", "These states are calculated without spin–orbit coupling, which would split Ba 5p.", "The remaining notes are on the crystal's structure and ground state.", "In our tests on oxides of divalent Mn or Ni, the gap in r²SCAN with a U was mostly too narrow, by up to 1.8 eV.", "r²SCAN+U can choose the wrong magnetic order, or give one to a crystal that really has none."], "structure": {"cell": {"a": 4.808, "c": 23.379}, "sites": [["Ba", "3a", 0, 0, 0], ["Ni", "6c", 0, 0, 0.1688], ["P", "6c", 0, 0, 0.4268], ["O", "6c", 0, 0, 0.362], ["O", "18f", 0.0088, 0.3111, 0.5517]], "relaxed_in": "r²SCAN+U (U = 2.4 eV on Ni)", "starting_structure": "a measured one from the Crystallography Open Database"}, "values": {"filled_shells": {"Ba 5p": {"electrons_per_atom": 6.0, "centre_eV": -10.31, "lower_mark_eV": -10.4, "upper_mark_eV": -9.6}, "Ni 3d": {"electrons_per_atom": 8.2, "centre_eV": -2.42, "lower_mark_eV": -5.1, "upper_mark_eV": -0.6}, "P 3p": {"electrons_per_atom": 1.1, "centre_eV": -5.17, "lower_mark_eV": -6.8, "upper_mark_eV": -2.2}, "O 2p": {"electrons_per_atom": 5.1, "centre_eV": -2.96, "lower_mark_eV": -6.7, "upper_mark_eV": -0.4}}, "shares_within_0.3_eV_of_the_valence_band_top_percent": {"O 2p": 75, "Ni 3d": 22, "Ba 5d": 1, "the rest": 2}, "shares_within_0.3_eV_of_the_conduction_band_bottom_percent": {"Ni 3d": 85, "O 2p": 9, "P 3p": 1, "the rest": 4}, "shares_of_the_highest_filled_state_percent": {"O 2p": 70, "Ni 3d": 27, "the rest": 2}, "shares_of_the_lowest_empty_state_percent": {"Ni 3d": 85, "O 2p": 8, "P 3p": 2, "Ba 5d": 1, "the rest": 5}}, "ground_state": {"method": "r²SCAN+U", "program": "our DFT code", "energy_above_hull_meV_per_atom": 0, "magnetic_order": "antiferromagnetic"}, "notes_on_the_results": {"notes": ["The highest energy at which Ba 5p holds most of the states is −10.16 eV, and the next band begins 1.30 eV above that."]}, "run_times": {"this_property": ["Our DFT code, r²SCAN+U single point with density of states, 2 runs (13 atoms, 6×6×6 k-mesh, 14×14×14 k-mesh for the density of states, spin-polarised): 1.9 to 2.6 min each on 16 vCPUs (AMD EPYC).", "Of these, the runs added for the analysis of the shells used 42 vCPU-minutes.", "Of these, the runs added for the analysis of the band edges used 30 vCPU-minutes."]}}